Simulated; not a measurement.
{"formula": "Ti4CoN2", "space_group": "Cmcm", "property": "altermagnetism and spin splitting", "method": {"name": "r²SCAN", "program": "dft", "known_error": "Its classing of a given order agreed with a second analysis for all 137 antiferromagnets in our tests, so it is as sure as the calculated order and structure."}, "notes": ["The remaining notes are on the crystal's structure and ground state.", "r²SCAN can give a metal moments that are too large, or that the real one lacks, and can choose the wrong order."], "structure": {"cell": {"a": 3.002, "b": 10.154, "c": 10.747}, "sites": [["Ti", "4a", 0, 0, 0], ["Ti", "4c", 0, 0.4283, 0.25], ["Ti", "8f", 0, 0.2671, 0.61], ["Co", "4c", 0, 0.1103, 0.25], ["N", "8f", 0, 0.3656, 0.0594]], "relaxed_in": "r²SCAN", "starting_structure": "a calculated one from the Alexandria database"}, "values": {"is_altermagnet": false, "largest_spin_moment_within_a_sphere_μB": 0.73}, "ground_state": {"method": "r²SCAN", "program": "dft", "energy_above_hull_meV_per_atom": 21, "magnetic_order": "antiferromagnetic"}, "notes_on_the_results": {"notes": ["In the calculated order, spins are parallel out to 3.00 Å, and opposed in all of the Co–Co pairs at 5.29 Å and in none at 5.82 Å. The real crystal's pattern can be another.", "It isn't an altermagnet, since a translation takes one spin's atoms to the other's, which makes the two spins' bands the same at every k-point. None of the orders that were searched is one."]}}